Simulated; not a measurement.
{"formula": "SrYPd4In2", "space_group": "P-6m2", "property": "surface energy and work function", "of": {"face": "(1 0 -1 0)", "terminations": ["half a plane of In, with SrPd2 at 1.33 Å beneath it as cut", "half a plane of In, with YPd2 at 1.33 Å beneath it as cut"]}, "method": {"name": "r²SCAN on a slab", "program": "dft", "known_error": "In our r²SCAN tests, work functions were 0.2 eV too low on average and up to 0.7 (37 faces of 16 crystals), and five elements' mean surface energies within 21% of measurement; compounds' are untested."}, "notes": ["The surface stress is rough: in our test on one face of a metal, it went from 0.8 to 1.9 N/m with the mesh and the thickness.", "The cut leaves half of one plane on each side, and a face that ends in a whole plane can have very different values.", "The cut breaks 13.8 Pd–In (2.73 to 2.76 Å), 6.9 Sr–In (3.65 Å), 6.9 Y–In (3.47 Å), 4.6 Pd–Pd (2.99 Å), 4.6 Sr–Pd (3.26 Å) and 4.6 Y–Pd (3.04 Å) bonds per nm², for the two new faces together.", "The slab's two sides differ, so its energy and stress are their means, and any pair of numbers is in the order of the terminations.", "The slab is bare and stoichiometric. A learned potential (PET-OMat) chose its cut and starting positions, from which r²SCAN relaxed it, with its middle held. A reconstruction may have been missed, and no other thickness was tried."], "values": {"mean_surface_energy_J_per_m2": 1.16, "work_function_eV": [3.58, 3.96], "mean_tensile_surface_stress_averaged_over_directions_N_per_m": 0.9, "outer_atoms_move_out_from_slab_middle_A": [{"In": -0.06}, {"In": -0.07}]}, "structure": {"cell": {"a": 4.601, "c": 9.477}, "sites": [["Sr", "1a", 0, 0, 0], ["Y", "1d", "1/3", "2/3", 0.5], ["Pd", "2g", 0, 0, 0.3442], ["Pd", "2h", "1/3", "2/3", 0.1986], ["In", "2i", "2/3", "1/3", 0.2643]], "relaxed_in": "r²SCAN", "starting_structure": "a calculated one from the Open Quantum Materials Database", "slab": {"atoms": 48, "thickness_A": 12.0, "surface_cell": {"a": 9.2, "b": 9.48, "gamma": 90.0}}}, "ground_state": {"method": "r²SCAN", "program": "dft", "energy_above_hull_meV_per_atom": 21, "magnetic_order": "none"}, "notes_on_the_results": {"notes": ["Another cut of this face gives 1.15 J/m², as the mean of its two sides."]}, "run_times": {"this_property": ["The learned potential PET-OMat, first guess at the structure, which DFT may not use (8 atoms): 7 s on 4 vCPUs (AMD EPYC).", "The learned potential PET-OMat, screening and relaxations of candidate slabs, 3 runs (at most 112 atoms): from 60 s (1 face) to 5.2 min (12 faces) on 16 vCPUs, summing to 7.2 min.", "r²SCAN relaxation in a fixed cell, 6 runs (cell with vacuum): from 9 s (16 atoms, 64 k-points, 4 steps) to 5.0 min (48 atoms, 16 k-points, 5 steps) on 16 vCPUs, summing to 11 min.", "r²SCAN single point, 8 runs: from 20 s (16 atoms, 144 k-points, cell with vacuum) to 2.9 min (48 atoms, 36 k-points, cell with vacuum) on 16 vCPUs, summing to 13 min.", "r²SCAN single point, 3 runs (8 atoms): from 39 s (1,008 k-points) to 5.2 min (1,296 k-points) on 4 vCPUs (Intel Xeon), summing to 9.0 min.", "Together these used 8.9 vCPU-hours.", "These runs were for 6 cuts of its faces together."]}}